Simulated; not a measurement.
{"material": "amorphous LaYO₃ on GaN", "family": "amorphous insulators on GaN and silicon carbide", "design": {"channel": "GaN", "host": "Y", "guest": "La", "share": 0.5, "nitrogen": 0}, "what": "one periodic stack of amorphous LaYO₃ and GaN(0001), with two interfaces", "formula": "Ga120La20Y20H18N120O69", "method": "Quenched from the melt with the learned potential PET-MAD, and partly relaxed in r²SCAN with the channel's inner planes held. The barriers use this stack's line-up, HSE06 edges for the channel, and dielectric-dependent PBE0 edges for the vibrating glass. The channel is two mirrored halves, whose backs are capped with hydrogen and face each other across a gap.", "check_against_measurements": {"summary": "Barriers for holes were compared with 18 photoemission values from three groups, mostly of simple oxides on GaN. A change of insulator within one group's values was 0.63 eV off, against 1.03 eV for predicting no change, but among the metal oxides alone it was hardly better than predicting no change. Barriers for electrons failed the same check (1.6 eV off, no better than no change), and oxynitrides, the interface's own dipole and the other properties are unchecked.", "properties": {"barrier for holes": {"bar": "missed, with an error in a change of 0.63 eV, where 0.5 was allowed and predicting no change gives 1.03", "least_change_taken_as_resolved": "0.65 eV"}}, "failed": {"barrier for electrons": "an error in a change of 1.63 eV, against a bar of 0.50 and 1.60 for predicting no change"}}, "caveats": ["The hybrid's gaps of these glasses can miss those of real films by about 2 eV either way. Silica's is 9.9 eV against a measured 8.9 (Afanas'ev and Stesmans, 2000), and MgO's barriers on GaN are 2.3 eV for holes and 0.1 for electrons, against a measured 1.2 and 2.8 (Supardan and colleagues, 2019)."], "caution": "Some of these results are doubtful; see the notes after them.", "against_photoemission": "This very pair wasn't compared. In the check's La₂O₃ on GaN, the barrier for holes is 0.97 eV below one group's measured value. This design may miss by another amount.", "quench_ps": 13.8, "barriers_ev": {"electrons": 2.226, "holes": 0.006}, "r2scan_gap_at_one_k_point_ev": 1.539, "largest_force_left_ev_angstrom": 0.526, "structure_from_learned_potential": {"lattice_angstrom": [[9.567, 5.524, 0.0], [-9.567, 5.524, 0.0], [0.0, 0.0, 47.588]], "sites_fractional": [["Ga", 0.0117, 0.5053, 0.5892], ["Ga", 0.1689, 0.8369, 0.591], ["Ga", 0.9956, 0.9968, 0.5931], ["Ga", 0.166, 0.3316, 0.5791], ["Ga", 0.3424, 0.6657, 0.5907], ["Ga", 0.3315, 0.1738, 0.5916], ["Ga", 0.4993, 0.4959, 0.579], ["Ga", 0.6675, 0.8323, 0.5879], ["Ga", 0.4978, 0.0025, 0.5912], ["Ga", 0.668, 0.3355, 0.591], ["Ga", 0.8408, 0.6659, 0.5898], ["Ga", 0.8354, 0.171, 0.5886], ["N", 0.1772, 0.6729, 0.5765], ["N", 0.3334, 0.007, 0.5776], ["N", 0.1616, 0.1617, 0.5759], ["N", 0.3336, 0.4986, 0.5734], ["N", 0.5015, 0.8361, 0.5761], ["N", 0.5009, 0.3302, 0.5748], ["N", 0.6686, 0.664, 0.5755], ["N", 0.8351, 0.0017, 0.5763], ["N", 0.6663, 0.1685, 0.5765], ["N", 0.8392, 0.499, 0.5765], ["N", 0.0015, 0.8363, 0.5767], ["N", 0.001, 0.3349, 0.5742], ["Ga", 0.1682, 0.6683, 0.5355], ["Ga", 0.3334, 0.0002, 0.536], ["Ga", 0.1658, 0.1621, 0.5343], ["Ga", 0.3333, 0.5024, 0.5321], ["Ga", 0.5, 0.8346, 0.5353], ["Ga", 0.5003, 0.3294, 0.5338], ["Ga", 0.6702, 0.6693, 0.5337], ["Ga", 0.8348, 0.0009, 0.5353], ["Ga", 0.6658, 0.1663, 0.5355], ["Ga", 0.8337, 0.4995, 0.5354], ["Ga", 0.0009, 0.8343, 0.5357], ["Ga", 0.997, 0.3335, 0.5332], ["N", 0.0, 0.5, 0.5216], ["N", 0.1667, 0.8333, 0.5216], ["N", 0.0, 0.0, 0.5216], ["N", 0.1667, 0.3333, 0.5216], ["N", 0.3333, 0.6667, 0.5216], ["N", 0.3333, 0.1667, 0.5216], ["N", 0.5, 0.5, 0.5216], ["N", 0.6667, 0.8333, 0.5216], ["N", 0.5, 0.0, 0.5216], ["N", 0.6667, 0.3333, 0.5216], ["N", 0.8333, 0.6667, 0.5216], ["N", 0.8333, 0.1667, 0.5216], ["Ga", 0.0, 0.5, 0.4804], ["Ga", 0.1667, 0.8333, 0.4804], ["Ga", 0.0, 0.0, 0.4804], ["Ga", 0.1667, 0.3333, 0.4804], ["Ga", 0.3333, 0.6667, 0.4804], ["Ga", 0.3333, 0.1667, 0.4804], ["Ga", 0.5, 0.5, 0.4804], ["Ga", 0.6667, 0.8333, 0.4804], ["Ga", 0.5, 0.0, 0.4804], ["Ga", 0.6667, 0.3333, 0.4804], ["Ga", 0.8333, 0.6667, 0.4804], ["Ga", 0.8333, 0.1667, 0.4804], ["N", 0.1667, 0.6667, 0.467], ["N", 0.3333, 1.0, 0.467], ["N", 0.1667, 0.1667, 0.467], ["N", 0.3333, 0.5, 0.467], ["N", 0.5, 0.8333, 0.467], ["N", 0.5, 0.3333, 0.467], ["N", 0.6667, 0.6667, 0.467], ["N", 0.8333, 1.0, 0.467], ["N", 0.6667, 0.1667, 0.467], ["N", 0.8333, 0.5, 0.467], ["N", 0.0, 0.8333, 0.467], ["N", 1.0, 0.3333, 0.467], ["Ga", 0.1667, 0.6667, 0.4259], ["Ga", 0.3333, 1.0, 0.4259], ["Ga", 0.1667, 0.1667, 0.4259], ["Ga", 0.3333, 0.5, 0.4259], ["Ga", 0.5, 0.8333, 0.4259], ["Ga", 0.5, 0.3333, 0.4259], ["Ga", 0.6667, 0.6667, 0.4259], ["Ga", 0.8333, 1.0, 0.4259], ["Ga", 0.6667, 0.1667, 0.4259], ["Ga", 0.8333, 0.5, 0.4259], ["Ga", 0.0, 0.8333, 0.4259], ["Ga", 1.0, 0.3333, 0.4259], ["N", 0.0, 0.5, 0.4124], ["N", 0.1667, 0.8333, 0.4124], ["N", 0.0, 0.0, 0.4124], ["N", 0.1667, 0.3333, 0.4124], ["N", 0.3333, 0.6667, 0.4124], ["N", 0.3333, 0.1667, 0.4124], ["N", 0.5, 0.5, 0.4124], ["N", 0.6667, 0.8333, 0.4124], ["N", 0.5, 0.0, 0.4124], ["N", 0.6667, 0.3333, 0.4124], ["N", 0.8333, 0.6667, 0.4124], ["N", 0.8333, 0.1667, 0.4124], ["Ga", 0.0, 0.5, 0.3713], ["Ga", 0.1667, 0.8333, 0.3713], ["Ga", 0.0, 0.0, 0.3713], ["Ga", 0.1667, 0.3333, 0.3713], ["Ga", 0.3333, 0.6667, 0.3713], ["Ga", 0.3333, 0.1667, 0.3713], ["Ga", 0.5, 0.5, 0.3713], ["Ga", 0.6667, 0.8333, 0.3713], ["Ga", 0.5, 0.0, 0.3713], ["Ga", 0.6667, 0.3333, 0.3713], ["Ga", 0.8333, 0.6667, 0.3713], ["Ga", 0.8333, 0.1667, 0.3713], ["N", 0.1667, 0.6667, 0.3578], ["N", 0.3333, 1.0, 0.3578], ["N", 0.1667, 0.1667, 0.3578], ["N", 0.3333, 0.5, 0.3578], ["N", 0.5, 0.8333, 0.3578], ["N", 0.5, 0.3333, 0.3578], ["N", 0.6667, 0.6667, 0.3578], ["N", 0.8333, 1.0, 0.3578], ["N", 0.6667, 0.1667, 0.3578], ["N", 0.8333, 0.5, 0.3578], ["N", 0.0, 0.8333, 0.3578], ["N", 1.0, 0.3333, 0.3578], ["H", 0.3333, 1.0, 0.3364], ["H", 0.1667, 0.1667, 0.3364], ["H", 0.3333, 0.5, 0.3364], ["H", 0.5, 0.8333, 0.3364], ["H", 0.6667, 0.6667, 0.3364], ["H", 0.6667, 0.1667, 0.3364], ["H", 0.8333, 0.5, 0.3364], ["H", 0.0, 0.8333, 0.3364], ["H", 1.0, 0.3333, 0.3364], ["Ga", 0.999, 0.4987, 0.0097], ["Ga", 0.1634, 0.8311, 0.0], ["Ga", 0.9961, 0.9956, 1.0], ["Ga", 0.1669, 0.3371, 0.9987], ["Ga", 0.3416, 0.6666, 0.9984], ["Ga", 0.3283, 0.1648, 0.9986], ["Ga", 0.4978, 0.4973, 0.0007], ["Ga", 0.6692, 0.8422, 0.9993], ["Ga", 0.4948, 0.9968, 0.0001], ["Ga", 0.6636, 0.3271, 0.0107], ["Ga", 0.8269, 0.6639, 0.9976], ["Ga", 0.8327, 0.1705, 0.9985], ["N", 0.1695, 0.6651, 0.0131], ["N", 0.3289, 0.9991, 0.0134], ["N", 0.1641, 0.1674, 0.0126], ["N", 0.3327, 0.4985, 0.0138], ["N", 0.4993, 0.8338, 0.0136], ["N", 0.4966, 0.3289, 0.0144], ["N", 0.6652, 0.6696, 0.0126], ["N", 0.8349, 0.006, 0.0133], ["N", 0.664, 0.1609, 0.015], ["N", 0.8304, 0.4993, 0.0143], ["N", 0.9944, 0.8267, 0.0133], ["N", 0.9981, 0.3314, 0.0144], ["Ga", 0.1708, 0.6698, 0.0553], ["Ga", 0.3332, 0.0006, 0.0543], ["Ga", 0.1662, 0.1666, 0.0539], ["Ga", 0.3327, 0.4999, 0.0544], ["Ga", 0.5003, 0.833, 0.0544], ["Ga", 0.496, 0.3326, 0.0559], ["Ga", 0.6667, 0.6679, 0.0539], ["Ga", 0.8336, 0.0002, 0.0542], ["Ga", 0.6665, 0.1624, 0.056], ["Ga", 0.8334, 0.5028, 0.0569], ["Ga", 0.9994, 0.8329, 0.0542], ["Ga", 0.0, 0.3298, 0.0556], ["N", 0.0, 0.5, 0.068], ["N", 0.1667, 0.8333, 0.068], ["N", 0.0, 0.0, 0.068], ["N", 0.1667, 0.3333, 0.068], ["N", 0.3333, 0.6667, 0.068], ["N", 0.3333, 0.1667, 0.068], ["N", 0.5, 0.5, 0.068], ["N", 0.6667, 0.8333, 0.068], ["N", 0.5, 0.0, 0.068], ["N", 0.6667, 0.3333, 0.068], ["N", 0.8333, 0.6667, 0.068], ["N", 0.8333, 0.1667, 0.068], ["Ga", 0.0, 0.5, 0.1092], ["Ga", 0.1667, 0.8333, 0.1092], ["Ga", 0.0, 0.0, 0.1092], ["Ga", 0.1667, 0.3333, 0.1092], ["Ga", 0.3333, 0.6667, 0.1092], ["Ga", 0.3333, 0.1667, 0.1092], ["Ga", 0.5, 0.5, 0.1092], ["Ga", 0.6667, 0.8333, 0.1092], ["Ga", 0.5, 0.0, 0.1092], ["Ga", 0.6667, 0.3333, 0.1092], ["Ga", 0.8333, 0.6667, 0.1092], ["Ga", 0.8333, 0.1667, 0.1092], ["N", 0.1667, 0.6667, 0.1226], ["N", 0.3333, 1.0, 0.1226], ["N", 0.1667, 0.1667, 0.1226], ["N", 0.3333, 0.5, 0.1226], ["N", 0.5, 0.8333, 0.1226], ["N", 0.5, 0.3333, 0.1226], ["N", 0.6667, 0.6667, 0.1226], ["N", 0.8333, 1.0, 0.1226], ["N", 0.6667, 0.1667, 0.1226], ["N", 0.8333, 0.5, 0.1226], ["N", 0.0, 0.8333, 0.1226], ["N", 1.0, 0.3333, 0.1226], ["Ga", 0.1667, 0.6667, 0.1637], ["Ga", 0.3333, 1.0, 0.1637], ["Ga", 0.1667, 0.1667, 0.1637], ["Ga", 0.3333, 0.5, 0.1637], ["Ga", 0.5, 0.8333, 0.1637], ["Ga", 0.5, 0.3333, 0.1637], ["Ga", 0.6667, 0.6667, 0.1637], ["Ga", 0.8333, 1.0, 0.1637], ["Ga", 0.6667, 0.1667, 0.1637], ["Ga", 0.8333, 0.5, 0.1637], ["Ga", 0.0, 0.8333, 0.1637], ["Ga", 1.0, 0.3333, 0.1637], ["N", 0.0, 0.5, 0.1772], ["N", 0.1667, 0.8333, 0.1772], ["N", 0.0, 0.0, 0.1772], ["N", 0.1667, 0.3333, 0.1772], ["N", 0.3333, 0.6667, 0.1772], ["N", 0.3333, 0.1667, 0.1772], ["N", 0.5, 0.5, 0.1772], ["N", 0.6667, 0.8333, 0.1772], ["N", 0.5, 0.0, 0.1772], ["N", 0.6667, 0.3333, 0.1772], ["N", 0.8333, 0.6667, 0.1772], ["N", 0.8333, 0.1667, 0.1772], ["Ga", 0.0, 0.5, 0.2183], ["Ga", 0.1667, 0.8333, 0.2183], ["Ga", 0.0, 0.0, 0.2183], ["Ga", 0.1667, 0.3333, 0.2183], ["Ga", 0.3333, 0.6667, 0.2183], ["Ga", 0.3333, 0.1667, 0.2183], ["Ga", 0.5, 0.5, 0.2183], ["Ga", 0.6667, 0.8333, 0.2183], ["Ga", 0.5, 0.0, 0.2183], ["Ga", 0.6667, 0.3333, 0.2183], ["Ga", 0.8333, 0.6667, 0.2183], ["Ga", 0.8333, 0.1667, 0.2183], ["N", 0.1667, 0.6667, 0.2318], ["N", 0.3333, 1.0, 0.2318], ["N", 0.1667, 0.1667, 0.2318], ["N", 0.3333, 0.5, 0.2318], ["N", 0.5, 0.8333, 0.2318], ["N", 0.5, 0.3333, 0.2318], ["N", 0.6667, 0.6667, 0.2318], ["N", 0.8333, 1.0, 0.2318], ["N", 0.6667, 0.1667, 0.2318], ["N", 0.8333, 0.5, 0.2318], ["N", 0.0, 0.8333, 0.2318], ["N", 1.0, 0.3333, 0.2318], ["H", 0.3333, 1.0, 0.2532], ["H", 0.1667, 0.1667, 0.2532], ["H", 0.3333, 0.5, 0.2532], ["H", 0.5, 0.8333, 0.2532], ["H", 0.6667, 0.6667, 0.2532], ["H", 0.6667, 0.1667, 0.2532], ["H", 0.8333, 0.5, 0.2532], ["H", 0.0, 0.8333, 0.2532], ["H", 1.0, 0.3333, 0.2532], ["O", 0.3255, 0.168, 0.9597], ["Y", 0.858, 0.3838, 0.6522], ["O", 0.6744, 0.8719, 0.9609], ["O", 0.859, 0.7844, 0.8976], ["O", 0.7383, 0.8582, 0.7686], ["O", 0.4935, 0.7245, 0.8957], ["O", 0.4981, 0.013, 0.9621], ["Y", 0.2649, 0.5715, 0.8012], ["La", 0.7786, 0.5548, 0.8789], ["O", 0.9756, 0.5726, 0.6804], ["Y", 0.9139, 0.3166, 0.8887], ["Y", 0.7709, 0.1625, 0.7095], ["La", 0.1783, 0.6697, 0.865], ["O", 0.1615, 0.8118, 0.9619], ["O", 0.013, 0.4136, 0.7985], ["O", 0.6566, 0.36, 0.8503], ["O", 0.833, 0.6618, 0.6279], ["O", 0.2235, 0.2432, 0.6862], ["O", 0.1139, 0.0042, 0.835], ["O", 0.6767, 0.2586, 0.6826], ["O", 0.0976, 0.7086, 0.9094], ["La", 0.6168, 0.5976, 0.6458], ["O", 0.3222, 0.1119, 0.737], ["Y", 0.076, 0.4896, 0.7148], ["O", 0.9923, 0.9785, 0.9617], ["O", 0.5107, 0.131, 0.9132], ["O", 0.8993, 0.0906, 0.7308], ["Y", 0.7999, 0.304, 0.8246], ["La", 0.9972, 0.8194, 0.6621], ["O", 0.969, 0.1429, 0.9024], ["La", 0.3833, 0.4552, 0.7137], ["O", 0.4006, 0.1731, 0.8042], ["Y", 0.4642, 0.8259, 0.7098], ["O", 0.1446, 0.3477, 0.961], ["O", 0.0665, 0.1432, 0.7834], ["O", 0.0391, 0.9145, 0.7102], ["O", 0.161, 0.376, 0.7392], ["La", 0.3753, 0.469, 0.8792], ["Y", 0.5909, 0.9387, 0.7766], ["La", 0.7968, 0.8466, 0.7212], ["La", 0.5633, 0.6653, 0.9364], ["O", 0.5024, 0.0053, 0.63], ["O", 0.0041, 0.0147, 0.6319], ["O", 0.3619, 0.2942, 0.8535], ["O", 0.3897, 0.4442, 0.7956], ["O", 0.7541, 0.6431, 0.8035], ["O", 0.3037, 0.5703, 0.8451], ["Y", 0.5039, 0.1947, 0.7639], ["Y", 0.2417, 0.2221, 0.8141], ["O", 0.1564, 0.6929, 0.8145], ["O", 0.8173, 0.9179, 0.8448], ["La", 0.6129, 0.3576, 0.9411], ["O", 0.5027, 0.4728, 0.9633], ["O", 0.5766, 0.4748, 0.9083], ["O", 0.5281, 0.6878, 0.7316], ["La", 0.6746, 0.0438, 0.9322], ["Y", 0.3174, 0.9966, 0.9364], ["La", 0.1073, 0.2456, 0.6499], ["Y", 0.6017, 0.6226, 0.7706], ["O", 0.8642, 0.3555, 0.7359], ["O", 0.5832, 0.0248, 0.7348], ["O", 0.6641, 0.9363, 0.6873], ["O", 0.8154, 0.2027, 0.9615], ["Y", 0.5685, 0.4343, 0.8201], ["O", 0.7546, 0.1276, 0.7946], ["O", 0.1159, 0.6502, 0.7457], ["Y", 0.9862, 0.9833, 0.8754], ["O", 0.8127, 0.6301, 0.9598], ["O", 0.1506, 0.0137, 0.9116], ["O", 0.9644, 0.2962, 0.6799], ["O", 0.8503, 0.1887, 0.6272], ["O", 0.2965, 0.8562, 0.6945], ["La", 0.1348, 0.5623, 0.9402], ["O", 0.7658, 0.6949, 0.6821], ["O", 0.6546, 0.3484, 0.629], ["O", 0.7266, 0.1631, 0.8645], ["La", 0.7348, 0.4869, 0.7116], ["O", 0.4888, 0.7411, 0.8001], ["Y", 0.1121, 0.1623, 0.9376], ["O", 0.8071, 0.4004, 0.9139], ["La", 0.134, 0.1422, 0.7314], ["O", 0.0472, 0.4927, 0.6262], ["O", 0.5866, 0.5878, 0.8538], ["O", 0.6739, 0.8197, 0.626], ["La", 0.4903, 0.1419, 0.8657], ["O", 0.6976, 0.367, 0.7922], ["La", 0.9127, 0.9034, 0.8019], ["Y", 0.6807, 0.9952, 0.6446], ["O", 0.9433, 0.4745, 0.8575], ["O", 0.0759, 0.8535, 0.7779], ["La", 0.2275, 0.6849, 0.6538], ["O", 0.1603, 0.8278, 0.6293], ["O", 0.1498, 0.4731, 0.8992], ["O", 0.2963, 0.5933, 0.6923], ["O", 0.3865, 0.9464, 0.7737], ["La", 0.9431, 0.5967, 0.7806], ["Y", 0.2014, 0.877, 0.7366], ["La", 0.5809, 0.7939, 0.8493], ["O", 0.3654, 0.9142, 0.8502], ["La", 0.46, 0.1976, 0.6618], ["O", 0.3281, 0.2328, 0.6274], ["Y", 0.9496, 0.2465, 0.7688], ["Y", 0.2545, 0.9199, 0.8099], ["O", 0.5314, 0.423, 0.6798], ["Y", 0.9822, 0.7982, 0.9343], ["O", 0.3528, 0.661, 0.96], ["O", 0.3676, 0.6282, 0.6268], ["O", 0.7992, 0.6541, 0.7441], ["O", 0.5388, 0.4112, 0.7428]]}, "structure_after_r2scan": {"lattice_angstrom": [[9.567, 5.524, 0.0], [-9.567, 5.524, 0.0], [0.0, 0.0, 47.588]], "sites_fractional": [["Ga", 0.0146, 0.5071, 0.5903], ["Ga", 0.1677, 0.8383, 0.5913], ["Ga", 0.9985, 0.0012, 0.5932], ["Ga", 0.1669, 0.3335, 0.5803], ["Ga", 0.343, 0.6689, 0.5916], ["Ga", 0.3324, 0.1783, 0.5908], ["Ga", 0.4983, 0.4964, 0.5816], ["Ga", 0.6679, 0.8428, 0.5906], ["Ga", 0.495, 0.0046, 0.5913], ["Ga", 0.6698, 0.3385, 0.5906], ["Ga", 0.839, 0.6693, 0.5907], ["Ga", 0.8342, 0.1706, 0.5901], ["N", 0.1778, 0.6747, 0.5767], ["N", 0.3314, 0.0091, 0.5772], ["N", 0.1624, 0.1642, 0.5752], ["N", 0.3339, 0.5012, 0.5742], ["N", 0.501, 0.8394, 0.5764], ["N", 0.5037, 0.334, 0.5744], ["N", 0.6657, 0.6692, 0.5772], ["N", 0.8366, 0.0045, 0.5766], ["N", 0.6663, 0.1694, 0.5767], ["N", 0.8422, 0.5039, 0.577], ["N", 0.0008, 0.8381, 0.5768], ["N", 0.0006, 0.3352, 0.5748], ["Ga", 0.1685, 0.6686, 0.536], ["Ga", 0.3331, 0.0006, 0.5362], ["Ga", 0.1656, 0.1628, 0.5344], ["Ga", 0.3337, 0.5025, 0.5329], ["Ga", 0.5002, 0.8349, 0.5358], ["Ga", 0.5007, 0.3309, 0.534], ["Ga", 0.6694, 0.6699, 0.535], ["Ga", 0.8347, 0.001, 0.5359], ["Ga", 0.6659, 0.1663, 0.5359], ["Ga", 0.8346, 0.5005, 0.536], ["Ga", 0.0008, 0.8346, 0.536], ["Ga", 0.997, 0.3333, 0.534], ["N", 0.0, 0.5, 0.5216], ["N", 0.1667, 0.8333, 0.5216], ["N", 0.0, 0.0, 0.5216], ["N", 0.1667, 0.3333, 0.5216], ["N", 0.3333, 0.6667, 0.5216], ["N", 0.3333, 0.1667, 0.5216], ["N", 0.5, 0.5, 0.5216], ["N", 0.6667, 0.8333, 0.5216], ["N", 0.5, 0.0, 0.5216], ["N", 0.6667, 0.3333, 0.5216], ["N", 0.8333, 0.6667, 0.5216], ["N", 0.8333, 0.1667, 0.5216], ["Ga", 0.0, 0.5, 0.4804], ["Ga", 0.1667, 0.8333, 0.4804], ["Ga", 0.0, 0.0, 0.4804], ["Ga", 0.1667, 0.3333, 0.4804], ["Ga", 0.3333, 0.6667, 0.4804], ["Ga", 0.3333, 0.1667, 0.4804], ["Ga", 0.5, 0.5, 0.4804], ["Ga", 0.6667, 0.8333, 0.4804], ["Ga", 0.5, 0.0, 0.4804], ["Ga", 0.6667, 0.3333, 0.4804], ["Ga", 0.8333, 0.6667, 0.4804], ["Ga", 0.8333, 0.1667, 0.4804], ["N", 0.1667, 0.6667, 0.467], ["N", 0.3333, 1.0, 0.467], ["N", 0.1667, 0.1667, 0.467], ["N", 0.3333, 0.5, 0.467], ["N", 0.5, 0.8333, 0.467], ["N", 0.5, 0.3333, 0.467], ["N", 0.6667, 0.6667, 0.467], ["N", 0.8333, 1.0, 0.467], ["N", 0.6667, 0.1667, 0.467], ["N", 0.8333, 0.5, 0.467], ["N", 0.0, 0.8333, 0.467], ["N", 1.0, 0.3333, 0.467], ["Ga", 0.1667, 0.6667, 0.4259], ["Ga", 0.3333, 1.0, 0.4259], ["Ga", 0.1667, 0.1667, 0.4259], ["Ga", 0.3333, 0.5, 0.4259], ["Ga", 0.5, 0.8333, 0.4259], ["Ga", 0.5, 0.3333, 0.4259], ["Ga", 0.6667, 0.6667, 0.4259], ["Ga", 0.8333, 1.0, 0.4259], ["Ga", 0.6667, 0.1667, 0.4259], ["Ga", 0.8333, 0.5, 0.4259], ["Ga", 0.0, 0.8333, 0.4259], ["Ga", 1.0, 0.3333, 0.4259], ["N", 0.0, 0.5, 0.4124], ["N", 0.1667, 0.8333, 0.4124], ["N", 0.0, 0.0, 0.4124], ["N", 0.1667, 0.3333, 0.4124], ["N", 0.3333, 0.6667, 0.4124], ["N", 0.3333, 0.1667, 0.4124], ["N", 0.5, 0.5, 0.4124], ["N", 0.6667, 0.8333, 0.4124], ["N", 0.5, 0.0, 0.4124], ["N", 0.6667, 0.3333, 0.4124], ["N", 0.8333, 0.6667, 0.4124], ["N", 0.8333, 0.1667, 0.4124], ["Ga", 0.0, 0.5, 0.3713], ["Ga", 0.1667, 0.8333, 0.3713], ["Ga", 0.0, 0.0, 0.3713], ["Ga", 0.1667, 0.3333, 0.3713], ["Ga", 0.3333, 0.6667, 0.3713], ["Ga", 0.3333, 0.1667, 0.3713], ["Ga", 0.5, 0.5, 0.3713], ["Ga", 0.6667, 0.8333, 0.3713], ["Ga", 0.5, 0.0, 0.3713], ["Ga", 0.6667, 0.3333, 0.3713], ["Ga", 0.8333, 0.6667, 0.3713], ["Ga", 0.8333, 0.1667, 0.3713], ["N", 0.1667, 0.6667, 0.3578], ["N", 0.3333, 1.0, 0.3578], ["N", 0.1667, 0.1667, 0.3578], ["N", 0.3333, 0.5, 0.3578], ["N", 0.5, 0.8333, 0.3578], ["N", 0.5, 0.3333, 0.3578], ["N", 0.6667, 0.6667, 0.3578], ["N", 0.8333, 1.0, 0.3578], ["N", 0.6667, 0.1667, 0.3578], ["N", 0.8333, 0.5, 0.3578], ["N", 0.0, 0.8333, 0.3578], ["N", 1.0, 0.3333, 0.3578], ["H", 0.3333, 1.0, 0.3364], ["H", 0.1667, 0.1667, 0.3364], ["H", 0.3333, 0.5, 0.3364], ["H", 0.5, 0.8333, 0.3364], ["H", 0.6667, 0.6667, 0.3364], ["H", 0.6667, 0.1667, 0.3364], ["H", 0.8333, 0.5, 0.3364], ["H", 0.0, 0.8333, 0.3364], ["H", 1.0, 0.3333, 0.3364], ["Ga", 0.9995, 0.4978, 0.0085], ["Ga", 0.1628, 0.83, 0.0004], ["Ga", 0.9967, 0.9975, 0.9995], ["Ga", 0.167, 0.3371, 0.9984], ["Ga", 0.3453, 0.6667, 0.999], ["Ga", 0.3284, 0.1618, 0.9974], ["Ga", 0.4968, 0.4939, 0.0003], ["Ga", 0.6688, 0.8406, 0.999], ["Ga", 0.4943, 0.9955, 0.9989], ["Ga", 0.6642, 0.3281, 0.0098], ["Ga", 0.8258, 0.6677, 0.9977], ["Ga", 0.8311, 0.1668, 0.9956], ["N", 0.1707, 0.6638, 0.0133], ["N", 0.3293, 0.9977, 0.0133], ["N", 0.1657, 0.1676, 0.0124], ["N", 0.3331, 0.4971, 0.0141], ["N", 0.5012, 0.8355, 0.0139], ["N", 0.4958, 0.3258, 0.0145], ["N", 0.6626, 0.6676, 0.0131], ["N", 0.8348, 0.0056, 0.0129], ["N", 0.6649, 0.1615, 0.0137], ["N", 0.8315, 0.5013, 0.0135], ["N", 0.9945, 0.8286, 0.0135], ["N", 0.9954, 0.329, 0.0136], ["Ga", 0.1706, 0.6692, 0.055], ["Ga", 0.3335, 0.0007, 0.0539], ["Ga", 0.1666, 0.1666, 0.0534], ["Ga", 0.3328, 0.4996, 0.0543], ["Ga", 0.5006, 0.8336, 0.0542], ["Ga", 0.4958, 0.332, 0.0555], ["Ga", 0.666, 0.6678, 0.0538], ["Ga", 0.8336, 0.0005, 0.0536], ["Ga", 0.6666, 0.162, 0.0549], ["Ga", 0.8335, 0.503, 0.0562], ["Ga", 0.9992, 0.8334, 0.054], ["Ga", 0.9994, 0.3292, 0.0548], ["N", 0.0, 0.5, 0.068], ["N", 0.1667, 0.8333, 0.068], ["N", 0.0, 0.0, 0.068], ["N", 0.1667, 0.3333, 0.068], ["N", 0.3333, 0.6667, 0.068], ["N", 0.3333, 0.1667, 0.068], ["N", 0.5, 0.5, 0.068], ["N", 0.6667, 0.8333, 0.068], ["N", 0.5, 0.0, 0.068], ["N", 0.6667, 0.3333, 0.068], ["N", 0.8333, 0.6667, 0.068], ["N", 0.8333, 0.1667, 0.068], ["Ga", 0.0, 0.5, 0.1092], ["Ga", 0.1667, 0.8333, 0.1092], ["Ga", 0.0, 0.0, 0.1092], ["Ga", 0.1667, 0.3333, 0.1092], ["Ga", 0.3333, 0.6667, 0.1092], ["Ga", 0.3333, 0.1667, 0.1092], ["Ga", 0.5, 0.5, 0.1092], ["Ga", 0.6667, 0.8333, 0.1092], ["Ga", 0.5, 0.0, 0.1092], ["Ga", 0.6667, 0.3333, 0.1092], ["Ga", 0.8333, 0.6667, 0.1092], ["Ga", 0.8333, 0.1667, 0.1092], ["N", 0.1667, 0.6667, 0.1226], ["N", 0.3333, 1.0, 0.1226], ["N", 0.1667, 0.1667, 0.1226], ["N", 0.3333, 0.5, 0.1226], ["N", 0.5, 0.8333, 0.1226], ["N", 0.5, 0.3333, 0.1226], ["N", 0.6667, 0.6667, 0.1226], ["N", 0.8333, 1.0, 0.1226], ["N", 0.6667, 0.1667, 0.1226], ["N", 0.8333, 0.5, 0.1226], ["N", 0.0, 0.8333, 0.1226], ["N", 1.0, 0.3333, 0.1226], ["Ga", 0.1667, 0.6667, 0.1637], ["Ga", 0.3333, 1.0, 0.1637], ["Ga", 0.1667, 0.1667, 0.1637], ["Ga", 0.3333, 0.5, 0.1637], ["Ga", 0.5, 0.8333, 0.1637], ["Ga", 0.5, 0.3333, 0.1637], ["Ga", 0.6667, 0.6667, 0.1637], ["Ga", 0.8333, 1.0, 0.1637], ["Ga", 0.6667, 0.1667, 0.1637], ["Ga", 0.8333, 0.5, 0.1637], ["Ga", 0.0, 0.8333, 0.1637], ["Ga", 1.0, 0.3333, 0.1637], ["N", 0.0, 0.5, 0.1772], ["N", 0.1667, 0.8333, 0.1772], ["N", 0.0, 0.0, 0.1772], ["N", 0.1667, 0.3333, 0.1772], ["N", 0.3333, 0.6667, 0.1772], ["N", 0.3333, 0.1667, 0.1772], ["N", 0.5, 0.5, 0.1772], ["N", 0.6667, 0.8333, 0.1772], ["N", 0.5, 0.0, 0.1772], ["N", 0.6667, 0.3333, 0.1772], ["N", 0.8333, 0.6667, 0.1772], ["N", 0.8333, 0.1667, 0.1772], ["Ga", 0.0, 0.5, 0.2183], ["Ga", 0.1667, 0.8333, 0.2183], ["Ga", 0.0, 0.0, 0.2183], ["Ga", 0.1667, 0.3333, 0.2183], ["Ga", 0.3333, 0.6667, 0.2183], ["Ga", 0.3333, 0.1667, 0.2183], ["Ga", 0.5, 0.5, 0.2183], ["Ga", 0.6667, 0.8333, 0.2183], ["Ga", 0.5, 0.0, 0.2183], ["Ga", 0.6667, 0.3333, 0.2183], ["Ga", 0.8333, 0.6667, 0.2183], ["Ga", 0.8333, 0.1667, 0.2183], ["N", 0.1667, 0.6667, 0.2318], ["N", 0.3333, 1.0, 0.2318], ["N", 0.1667, 0.1667, 0.2318], ["N", 0.3333, 0.5, 0.2318], ["N", 0.5, 0.8333, 0.2318], ["N", 0.5, 0.3333, 0.2318], ["N", 0.6667, 0.6667, 0.2318], ["N", 0.8333, 1.0, 0.2318], ["N", 0.6667, 0.1667, 0.2318], ["N", 0.8333, 0.5, 0.2318], ["N", 0.0, 0.8333, 0.2318], ["N", 1.0, 0.3333, 0.2318], ["H", 0.3333, 1.0, 0.2532], ["H", 0.1667, 0.1667, 0.2532], ["H", 0.3333, 0.5, 0.2532], ["H", 0.5, 0.8333, 0.2532], ["H", 0.6667, 0.6667, 0.2532], ["H", 0.6667, 0.1667, 0.2532], ["H", 0.8333, 0.5, 0.2532], ["H", 0.0, 0.8333, 0.2532], ["H", 1.0, 0.3333, 0.2532], ["O", 0.3252, 0.1562, 0.9589], ["Y", 0.8614, 0.3942, 0.6522], ["O", 0.6766, 0.8615, 0.961], ["O", 0.8825, 0.7791, 0.8962], ["O", 0.7434, 0.8763, 0.7704], ["O", 0.5491, 0.7867, 0.9011], ["O", 0.49, 0.003, 0.961], ["Y", 0.2755, 0.5599, 0.8017], ["La", 0.7779, 0.5457, 0.8802], ["O", 0.973, 0.5835, 0.6796], ["Y", 0.9231, 0.3179, 0.8934], ["Y", 0.768, 0.1772, 0.7119], ["La", 0.1884, 0.6661, 0.8643], ["O", 0.1503, 0.802, 0.9629], ["O", 0.0133, 0.4089, 0.8002], ["O", 0.6601, 0.3524, 0.8508], ["O", 0.8279, 0.6779, 0.6284], ["O", 0.2407, 0.2644, 0.6853], ["O", 0.1293, 0.9999, 0.8345], ["O", 0.6698, 0.2272, 0.6768], ["O", 0.1813, 0.7611, 0.9099], ["La", 0.6184, 0.6326, 0.6473], ["O", 0.3052, 0.1105, 0.7487], ["Y", 0.0731, 0.4922, 0.7152], ["O", 0.9974, 0.9858, 0.9613], ["O", 0.5026, 0.1181, 0.9105], ["O", 0.9071, 0.1122, 0.7311], ["Y", 0.8111, 0.3034, 0.8281], ["La", 0.9991, 0.8331, 0.6622], ["O", 0.0077, 0.1613, 0.8995], ["La", 0.3932, 0.4811, 0.7139], ["O", 0.4255, 0.1451, 0.8045], ["Y", 0.4441, 0.8453, 0.7199], ["O", 0.148, 0.3502, 0.961], ["O", 0.0703, 0.145, 0.7836], ["O", 0.038, 0.9347, 0.7099], ["O", 0.1747, 0.3962, 0.7409], ["La", 0.3698, 0.4419, 0.877], ["Y", 0.5948, 0.9427, 0.781], ["La", 0.7907, 0.869, 0.7216], ["La", 0.5819, 0.6577, 0.9365], ["O", 0.4828, 0.008, 0.6297], ["O", 0.0186, 0.0283, 0.6315], ["O", 0.3668, 0.281, 0.8495], ["O", 0.4, 0.4327, 0.7957], ["O", 0.7557, 0.6439, 0.8044], ["O", 0.3181, 0.5704, 0.8463], ["Y", 0.5296, 0.2227, 0.7623], ["Y", 0.2597, 0.1981, 0.8083], ["O", 0.1667, 0.68, 0.8144], ["O", 0.8275, 0.9144, 0.8459], ["La", 0.5985, 0.3285, 0.9396], ["O", 0.5027, 0.4602, 0.9637], ["O", 0.5632, 0.4527, 0.9081], ["O", 0.5277, 0.7043, 0.7343], ["La", 0.6543, 0.0124, 0.928], ["Y", 0.3112, 0.9722, 0.9327], ["La", 0.1044, 0.2574, 0.6507], ["Y", 0.6067, 0.6346, 0.7717], ["O", 0.8599, 0.3689, 0.7371], ["O", 0.6014, 0.0757, 0.7434], ["O", 0.6425, 0.948, 0.6934], ["O", 0.8093, 0.1825, 0.9584], ["Y", 0.5804, 0.4386, 0.8208], ["O", 0.7631, 0.1236, 0.8005], ["O", 0.0741, 0.6498, 0.7412], ["Y", 0.0055, 0.9867, 0.8741], ["O", 0.8075, 0.6521, 0.9598], ["O", 0.1527, 0.0125, 0.9119], ["O", 0.969, 0.3113, 0.6813], ["O", 0.8445, 0.1931, 0.6284], ["O", 0.2932, 0.8739, 0.6962], ["La", 0.1589, 0.58, 0.9399], ["O", 0.7714, 0.7231, 0.6829], ["O", 0.661, 0.3575, 0.6282], ["O", 0.7419, 0.1665, 0.8696], ["La", 0.756, 0.5234, 0.7122], ["O", 0.4965, 0.7324, 0.8006], ["Y", 0.1282, 0.1697, 0.9372], ["O", 0.8197, 0.4175, 0.9173], ["La", 0.1434, 0.1633, 0.7309], ["O", 0.0557, 0.4934, 0.627], ["O", 0.586, 0.5805, 0.8565], ["O", 0.675, 0.857, 0.6287], ["La", 0.4867, 0.1269, 0.8615], ["O", 0.7103, 0.3709, 0.7936], ["La", 0.9197, 0.9011, 0.8024], ["Y", 0.6605, 0.0238, 0.6505], ["O", 0.9496, 0.4742, 0.8613], ["O", 0.0793, 0.8448, 0.7803], ["La", 0.2403, 0.7054, 0.656], ["O", 0.1566, 0.8283, 0.6292], ["O", 0.1656, 0.4835, 0.8997], ["O", 0.2958, 0.6143, 0.6955], ["O", 0.3641, 0.8751, 0.7646], ["La", 0.9397, 0.5841, 0.7811], ["Y", 0.1741, 0.8757, 0.7363], ["La", 0.5895, 0.7971, 0.8513], ["O", 0.4044, 0.9062, 0.844], ["La", 0.465, 0.2274, 0.6603], ["O", 0.3359, 0.2588, 0.6247], ["Y", 0.9433, 0.2383, 0.7717], ["Y", 0.2715, 0.8992, 0.8043], ["O", 0.5481, 0.4477, 0.6797], ["Y", 0.986, 0.8097, 0.9356], ["O", 0.3674, 0.6613, 0.9612], ["O", 0.3755, 0.6396, 0.6279], ["O", 0.7989, 0.678, 0.7447], ["O", 0.5492, 0.4201, 0.7423]]}, "definitions": "The barrier for holes is the channel's valence edge less the insulator's, and that for electrons is the insulator's conduction edge less the channel's. By our own rule, the glass's valence edge passes over one filled level for every 20 anions, which in oxides usually puts it 0.2 to 0.7 eV under the highest, and with nitrogen can put it further. Its conduction edge passes over up to as many empty levels that are spread over fewer than ten atoms.", "notes_on_the_results": {"known_limit": "Against 12 measured cases on GaN and SiC, ten of this method's conduction edges were within about 0.8 eV, as often high as low. MgO's was about 3 eV too low, and that of an oxide of Al and Ti 1.5 eV too high. So a change in the barrier for electrons between insulators was no better than predicting none. "}, "run_times": ["r²SCAN and HSE06 on the channel's crystal (4 atoms): 11 s on 16 vCPUs (Intel Xeon).", "melt, quench and vibrations of the glass with PET-MAD, 6 runs (95 atoms): 1,310 to 1,797 s each on 4 vCPUs (AMD EPYC).", "r²SCAN relaxation of the glass in the DFT code, 6 runs (95 atoms): 314 to 618 s each on 16 vCPUs (AMD EPYC, Intel Xeon).", "levels of the glass in the DFT code, once with HSE06 and twice with dielectric-dependent PBE0, 6 runs (95 atoms): 247 to 301 s each on 16 vCPUs (AMD EPYC).", "melt and quench of the insulator on the channel with PET-MAD, 10 runs (277 atoms): 703 to 1,420 s each on 16 vCPUs (AMD EPYC, Intel Xeon).", "r²SCAN relaxation of the stack in the DFT code, 10 runs (367 atoms): 525 to 2,185 s each on 16 vCPUs (AMD EPYC, Intel Xeon)."]}